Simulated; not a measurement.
{"formula": "Mn3B7O13I", "space_group": "F-43c", "property": "dielectric response", "method": {"name": "r²SCAN+U (U = 1.7 eV on Mn) finite displacements for the vibrations and the Born charges, by forces and Berry phases, and HSE06 perturbation theory for the electronic permittivity, at 0 K, in its magnetic order and averaged over that order's domains", "program": "dft", "known_error": "In our tests of this method on magnetic insulators in which HSE06 gave a value, most of them with a U, the electronic permittivity was typically 5% from the measured one (12 crystals, whose mean errors reached 10%), and the static one typically 7% (15, many measured at room temperature, whose mean errors reached 21%)."}, "notes": ["Perturbation theory here doesn't take r²SCAN with spin, so the electronic permittivity is HSE06's, on the same structure.", "The indices and the reflectance, at normal incidence, hold well below the gap and above the vibrations, and the polarisability is by Clausius and Mossotti's relation.", "Tensors have x along a and y in the plane of a and b, and a Born tensor is that of the atom at its site's listed position, with a row for each direction of the field. An element's sites are numbered in the structure's order.", "The listed frequencies are harmonic, at Γ and transverse, with each degenerate set given once. Stability away from Γ wasn't calculated.", "The static permittivity is for a cell that keeps its shape, so it leaves out any part from a piezoelectric strain.", "The values leave out spin–orbit coupling.", "The remaining notes are on the crystal's structure and ground state.", "In our tests on oxides of divalent Mn or Ni, the gap in r²SCAN with a U was mostly too narrow, by up to 1.8 eV.", "r²SCAN+U can choose the wrong magnetic order, or give one to a crystal that really has none."], "structure": {"cell": {"a": 12.321}, "sites": [["Mn", "24c", 0, 0.25, 0.25], ["B", "24d", 0.25, 0, 0], ["B", "32e", 0.0794, 0.0794, 0.0794], ["O", "8a", 0, 0, 0], ["O", "96h", 0.022, 0.0938, 0.1798], ["I", "8b", 0.25, 0.25, 0.25]], "relaxed_in": "r²SCAN+U (U = 1.7 eV on Mn)", "starting_structure": "a calculated one from the Materials Project"}, "values": {"static_permittivity": 11.8, "electronic_permittivity": 3.43, "ionic_permittivity": 8.34, "refractive_index": 1.85, "principal_refractive_indices": [1.852, 1.852, 1.852], "birefringence": 0.0, "reflectance_below_the_gap": 0.089, "electronic_polarisability_Å3_per_formula_unit": 25.0, "static_permittivity_tensor": [[11.8, 0, 0], [0, 11.8, 0], [0, 0, 11.8]], "electronic_permittivity_tensor": [[3.43, 0, 0], [0, 3.43, 0], [0, 0, 3.43]], "born_charges_e": [{"site": "Mn", "mean": 2.51, "tensor": [[2.66, 0, 0], [0, 2.44, -0.01], [0, 0.01, 2.44]]}, {"site": "B1", "mean": 2.54, "tensor": [[2.68, 0, 0], [0, 2.47, 0.13], [0, -0.13, 2.47]]}, {"site": "B2", "mean": 2.57, "tensor": [[2.57, 0.07, 0.1], [0.1, 2.57, 0.07], [0.07, 0.1, 2.57]]}, {"site": "O1", "mean": -2.11}, {"site": "O2", "mean": -1.86, "tensor": [[-1.41, -0.21, 0.43], [-0.11, -2.01, 0.09], [0.5, 0.12, -2.15]]}, {"site": "I", "mean": -1.05}], "infrared_active_frequencies_cm-1": [71, 99, 171, 188, 214, 278, 359, 422, 471, 559, 617, 672, 794, 867, 942, 948, 1039, 1070, 1155], "permittivity_that_each_adds": [1.4, 0.37, 0.21, 2.94, 1.26, 0.1, 0.01, 0.25, 0.38, 0.02, 0.05, 0.0, 0.0, 0.2, 0.04, 0.87, 0.06, 0.01, 0.18], "other_optical_frequencies_cm-1": [87, 91, 158, 165, 192, 223, 237, 323, 326, 348, 362, 387, 411, 457, 461, 495, 544, 595, 606, 615, 624, 668, 716, 742, 794, 856, 893, 930, 948, 952, 958, 1051, 1056, 1120, 1127, 1172, 1210, 1221], "highest_polar_longitudinal_frequency_cm-1": 1223}, "ground_state": {"method": "r²SCAN+U", "program": "dft", "energy_above_hull_meV_per_atom": 0, "magnetic_order": "antiferromagnetic"}, "notes_on_the_results": {"notes": ["Of the 8.34 that the ions add to the mean permittivity, 2.94 comes from the vibration at 188 cm⁻¹ (kinetic energy 57% Mn, 31% O and 12% B), 1.40 from that at 71 cm⁻¹ (87% Mn) and 1.26 from that at 214 cm⁻¹ (62% Mn and 31% O). The polar vibrations' mean frequency, weighted by what each adds and taken over inverse squares, is 138 cm⁻¹.", "The lowest optical vibration's kinetic energy is 87% Mn, and the highest one's 72% B and 28% O.", "For comparison, the crystal was relaxed again and calculated wholly in PBEsol, with a U of 3.9 eV on Mn. Its volume there is 0.1% smaller. Its gap on the k-mesh is then 4.40 eV. That gives a mean electronic permittivity of 3.71 and a static one of 13.0, with the lowest vibration at 62 cm⁻¹. That relaxation, and any run in PBEsol with phonons or Berry phases, count in this record's times, but not in its values."]}, "run_times": {"this_property": ["r²SCAN+U finite-difference Γ-point phonons with their ground state (48 atoms, 3×3×3 k-mesh, spin-polarised): 38 min on 16 vCPUs (AMD EPYC).", "r²SCAN+U single point with Berry-phase polarisation, 49 runs (48 atoms, 3×3×3 k-mesh, spin-polarised): 19 to 67 s each on 16 vCPUs, summing to 26 min.", "HSE06 single point (48 atoms, 2×2×2 k-mesh, spin-polarised): 49 s on 16 vCPUs (AMD EPYC).", "HSE06 DFPT permittivity and Born charges with their ground state (48 atoms, 2×2×2 k-mesh, further k-points of its own for the field's response, spin-polarised): 13 min on 32 vCPUs (AMD EPYC).", "PBEsol+U single point, 2 runs (48 atoms, spin-polarised): 15 s (3×3×3 k-mesh) and 44 s (5×5×5 k-mesh) on 16 vCPUs (AMD EPYC).", "PBEsol+U relaxation (48 atoms, 3×3×3 k-mesh, spin-polarised, 6 steps): 25 s on 16 vCPUs (AMD EPYC).", "PBEsol+U single point with band energies, 2 runs (48 atoms, 5×5×5 k-mesh, spin-polarised): 69 s (bands at 31 k-points) and 85 s (bands at 43 k-points) on 16 vCPUs (AMD EPYC).", "PBEsol+U DFPT Γ-point phonons, permittivity and Born charges with their ground state (48 atoms, 3×3×3 k-mesh, further k-points of its own for the field's response, spin-polarised): 7.1 min on 16 vCPUs (AMD EPYC).", "Together these used 27 vCPU-hours."]}}